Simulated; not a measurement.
{"formula": "Y6NiSe3S2", "space_group": "C2/m", "property": "relaxed structure and formation energy", "method": {"name": "r²SCAN", "program": "dft", "known_error": "On compounds other than oxides and halides in our tests, it missed measured formation enthalpies by 0.06 eV per atom and volumes by 1.6% on average. Its competing phases and elements may have used any of our builds. Put on one zero, their energies agreed within 0.13 meV per atom in nine of ten, but about one magnetic run in fifty ended in another state."}, "notes": ["A learned potential took the relaxation's first steps, and DFT finished it. No distortion of lower symmetry was looked for, except any that an order of spins or orbitals brings, so the crystal may be unstable against one.", "The hull is built from a list of measured and predicted phases of these elements, in the same method. Most of those were relaxed by a learned potential and then loosely by DFT, which in a few left the potential's cell as it was.", "In our tests the cohesive energies of 22 transition metals missed by 0.4 eV per atom on average, and a compound carries its elements' errors in proportion.", "The states at the Fermi level are averaged over about 0.1 eV.", "A label such as Y1 counts that element's sites, in the structure's order.", "Our list of phases has no other structure of this formula, so none was compared."], "structure": {"cell": {"a": 6.948, "b": 12.026, "c": 7.012, "beta": 109.49}, "sites": [["Y", "4i", 0.2424, 0, 0.769], ["Y", "8j", 0.2337, 0.1589, 0.2276], ["Ni", "2a", 0, 0, 0], ["Se", "2d", 0, 0.5, 0.5], ["Se", "4h", 0, 0.1741, 0.5], ["S", "4g", 0, 0.3341, 0]], "relaxed_in": "r²SCAN", "before_relaxation": {"source": "a calculated one from the Alexandria database", "space_group": "C2/m", "cell": {"a": 6.955, "b": 12.042, "c": 7.02, "beta": 109.49}, "sites": [["Y", "4i", 0.2462, 0, 0.7677], ["Y", "8j", 0.2364, 0.1615, 0.2287], ["Ni", "2a", 0, 0, 0], ["Se", "2d", 0, 0.5, 0.5], ["Se", "4h", 0, 0.1729, 0.5], ["S", "4g", 0, 0.3343, 0]]}}, "values": {"formation_energy_eV_per_atom": -1.872, "energy_above_hull_meV_per_atom": 0, "cohesive_energy_eV_per_atom": 5.44, "band_gap_eV": 0.0, "states_at_fermi_level_per_eV_per_atom": 0.29, "unenhanced_sommerfeld_coefficient_mJ_per_K2_per_mol_of_atoms": 0.69, "density_g_per_cm3": 5.37, "volume_Å3_per_atom": 23.01, "magnetic_order": "none", "dimensions_of_bonding": 3, "is_polar": false, "nearest_neighbours_Å": {"Y–Ni": 2.67, "Y–S": 2.81, "Y–Se": 2.89}, "neighbours": {"Y1": "1 Ni at 2.70 Å, 2 S at 2.81 Å and 3 Se (2 at 2.94 and 1 at 3.00 Å)", "Y2": "1 Ni at 2.67 Å, 2 S at 2.81 and 2.82 Å and 3 Se (1 at 2.89, 1 at 2.90 and 1 at 2.96 Å)", "Ni": "6 Y (4 at 2.67 and 2 at 2.70 Å) [octahedron]", "Se1": "6 Y (4 at 2.89 and 2 at 3.00 Å)", "Se2": "6 Y (2 at 2.90, 2 at 2.94 and 2 at 2.96 Å)", "S": "6 Y (4 at 2.81 and 2 at 2.82 Å)"}, "shortest_distances_of_other_pairs_Å": {"Y–Y": 3.72}, "lowest_mixture_of_other_formulas": [{"formula": "Y6NiSe5", "space_group": "C2/m", "share_of_atoms": 0.6, "formation_energy_eV_per_atom": -1.799, "structure_is_from": "Alexandria"}, {"formula": "Y6NiS5", "space_group": "C2/m", "share_of_atoms": 0.4, "formation_energy_eV_per_atom": -1.974, "structure_is_from": "Alexandria"}], "energy_above_that_mixture_meV_per_atom": -3}, "notes_on_the_results": {"notes": ["Through its 3 Se and 2 S, each Y shares edges with 8 Y, and corners with 9 Y (Y–S/Se–Y 82 to 180°). That count leaves out Ni.", "The formation energy is relative to hcp Y (ferromagnetic in r²SCAN, unlike the real metal; the moments lower that metal by about 40 meV per Y atom), ferromagnetic fcc Ni, trigonal Se and orthorhombic S₈.", "The relaxed crystal is itself among the listed phases, one from Alexandria.", "No lower state came from starting with parallel spins. The first, coarse run had moments, which died in the relaxation."]}, "run_times": {"relaxation_and_ground_state": ["The learned potential PET-OMat, first guess at the structure, which DFT may not use (12 atoms): 10 s on 4 vCPUs (AMD EPYC).", "r²SCAN single point, 2 runs (12 atoms): 15 s (32 k-points, spin-polarised) and 42 s (288 k-points) on 4 vCPUs (Intel Xeon 6975P-C).", "r²SCAN single point, 3 runs (12 atoms, 192 k-points, light settings): from 8 s to 22 s (spin-polarised) on 16 vCPUs (AMD EPYC), summing to 44 s.", "r²SCAN relaxation (12 atoms, 160 k-points, spin-polarised, 5 steps): 5 s on one H100 GPU.", "r²SCAN relaxation (12 atoms, 160 k-points, spin-polarised, 5 steps): 28 s on 16 vCPUs (AMD EPYC).", "r²SCAN single point with band energies (12 atoms, 192 k-points, bands at 244 k-points): 23 s on 16 vCPUs (Intel Xeon).", "Together these used 30 vCPU-minutes and 5 s of an H100."]}}